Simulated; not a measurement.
{"formula": "K3SbS4", "space_group": "Cmc2_1", "property": "the phonon spectrum, its stability, and the vibrational entropy and zero-point energy", "method": {"name": "harmonic phonons, starting from the crystal as relaxed in r²SCAN+rVV10", "program": "dft", "settings": {"functional": "PBEsol"}, "run_in": "PBEsol", "as_run": ["The crystal was first relaxed again in that method, from 28.38 to 28.49 Å³ per atom.", "The LO–TO splitting is from Born charges and ε∞ found by perturbation theory with PBEsol."], "by_quantity": ["standard entropy: PBEsol, harmonic, at 298 K, on the crystal relaxed again in that", "heat capacity: PBEsol, harmonic, at constant volume, at 298 K, on the crystal relaxed again in that", "highest phonon at Γ without LO–TO splitting: PBEsol, harmonic, on the crystal relaxed again in that"], "in_general": "Force constants come from frozen waves, after relaxing the crystal again if the functional is another, and the LO–TO splitting from Born charges. Anharmonicity is left out, so a structure that heat keeps stable can have imaginary modes. Soft modes depend strongly on the cell, and therefore on the functional. Nine in ten simple crystals' entropies lie within 6% of measured ones (76 tests; CRC Handbook; Robie and Hemingway, 1995). The DFT code gives the forces and Born charges. Our own scripts find the force constants and frequencies at the calculated wavevectors. phonopy interpolates between them, and the scripts sum over its modes."}, "notes": ["Harmonic phonons with PBEsol, by frozen waves at 6 distinct wavevectors, interpolated by phonopy from a superlattice that is at least 15 Å across. The crystal was first relaxed again in that method, from 28.38 to 28.49 Å³ per atom. The LO–TO splitting is from Born charges and ε∞ found by perturbation theory with PBEsol.", "Dispersion: every mode's frequency in cm⁻¹ along three lines from Γ, in the reciprocal axes of the conventional cell, up to the wave that doubles the primitive cell. A point with * is interpolated. At ζ = 0 the modes have the field of a long wave along that line."], "caution": "Some of these results are doubtful; see the notes after them.", "values": {"has_no_imaginary_phonon_by_PBEsol": true, "lowest_optical_phonon_at_Γ_(negative_if_imaginary)_by_PBEsol_in_cm⁻¹": 19, "highest_phonon_at_Γ_without_the_LO_shift_by_PBEsol_in_cm⁻¹": 369, "lowest_phonon_among_the_waves_that_double_the_cell_(negative_if_imaginary)_by_PBEsol_in_cm⁻¹": 18, "most_imaginary_phonon_(negative_or_0_if_there_is_none)_by_PBEsol_in_cm⁻¹": 0, "top_of_the_phonon_spectrum_by_PBEsol_in_cm⁻¹": 378, "mean_phonon_frequency_by_PBEsol_in_cm⁻¹": 157, "ratio_of_the_lowest_phonon_gap's_upper_edge_to_its_lower_(1_if_there_is_no_gap)_by_PBEsol": 1.08, "zero-point_energy_by_PBEsol_in_meV_per_atom": 29.2, "vibrational_entropy_at_298_K_by_PBEsol_in_J/(K·mol_of_atoms)": 38.0, "harmonic_heat_capacity_at_298_K_by_PBEsol_in_J/(K·mol_of_atoms)": 23.4}, "structure": {"cell": {"a": 10.585, "b": 11.229, "c": 7.64}, "sites": [["K", "4a", 0, 0.2026, 0], ["K", "8b", 0.2235, 0.4698, 0.0091], ["Sb", "4a", 0, 0.2552, 0.5009], ["S", "4a", 0, 0.07, 0.356], ["S", "4a", 0, 0.4106, 0.294], ["S", "8b", 0.1808, 0.2707, 0.6776]], "relaxed_in": "r²SCAN+rVV10", "starting_structure": "a measured one from the Crystallography Open Database"}, "notes_on_the_results": {"notes": ["Structure in PBEsol: {\"group\": \"Cmc2_1\", \"cell\": {\"a\": 10.587, \"b\": 11.26, \"c\": 7.649}, \"sites\": [[\"K\", \"4a\", 0, 0.2015, 0], [\"K\", \"8b\", 0.2229, 0.4681, 0.0093], [\"Sb\", \"4a\", 0, 0.2565, 0.5013], [\"S\", \"4a\", 0, 0.0712, 0.3569], [\"S\", \"4a\", 0, 0.4114, 0.2936], [\"S\", \"8b\", 0.1813, 0.272, 0.6779]]} Neighbours: K1 has 7 S at 3.10 to 3.65 Å. K2 has 6 S at 3.16 to 3.39 Å. Sb has 4 S (2 at 2.35 and 2 at 2.36 Å) [SbS₄ tetrahedron]. S1 has 1 Sb at 2.36 Å and 4 K (1 at 3.10, 2 at 3.19 and 1 at 3.26 Å). S2 has 1 Sb at 2.36 Å and 5 K (2 at 3.18, 1 at 3.26 and 2 at 3.27 Å). S3 has 1 Sb at 2.35 Å and 5 K at 3.16 to 3.65 Å. The shortest K–K distance is 3.82 Å and K–Sb 3.86 Å.", "Stability: no mode is imaginary at the wavevectors that were calculated. Between them the interpolation dips to 4i cm⁻¹ in a few modes, which is probably its own error.", "At Γ the optical modes are at 19, 45, 52, 52, 55, 57, 60, 79, 81, 84, 85, 92, 102, 112, 112, 121, 122, 122, 130, 131, 137, 137, 137, 139, 142, 144, 147, 169, 169, 170, 171, 184, 185, 185, 188, 190, 191, 343, 344, 354, 357, 360, 363, 365 and 369 cm⁻¹. That is without the field of a longitudinal wave, with which the highest is 378 cm⁻¹. No mode elsewhere is higher.", "On the zone's boundary, where a wave doubles the cell, the lowest mode at each point is 18 cm⁻¹ at q = (0, 0, 1/2), 21 cm⁻¹ at q = (1/2, 1/2, 0), 35 cm⁻¹ at q = (1, 0, 0), 36 cm⁻¹ at q = (1/2, 1/2, 1/2) and 49 cm⁻¹ at q = (1, 0, 1/2). The softest has 60% of its kinetic energy on K, 26% on S and 15% on Sb, and moves the atoms mostly along a. K moves furthest. Here q is in the reciprocal axes of the conventional cell.", "Branches, with each element's share of their kinetic energy: 30 from 0 to 154 cm⁻¹ (55% K, 32% S, 13% Sb); 10 from 167 to 214 cm⁻¹ (80% S, 14% K); 2 from 343 to 345 cm⁻¹ (99% S); 6 from 354 to 378 cm⁻¹ (74% S, 25% Sb). The widest gap between them spans 129 cm⁻¹. The lowest gap runs from 154 to 167 cm⁻¹, and the frequency of its upper edge is 1.08 times that of its lower edge.", "The mean frequency is 157 cm⁻¹. By element it is 104 for K, 155 for Sb and 196 for S. At 298 K the root-mean-square displacement along one axis, averaged over all directions, is 0.213 Å for K, 0.149 Å for Sb and 0.175 Å for S. No displacement here counts as a value, and each may be far off, since they rest on the longest waves, which the interpolation makes too soft.", "The zero-point energy is 29.2 meV per atom, and the vibrational free energy, with it, is −35 meV per atom at 298 K, −183 at 600 K and −439 at 1000 K. At 298 K the entropy is 38.0 and the heat capacity at constant volume 23.4 J/(K·mol of atoms), which is 94% of 3R. These leave out anharmonicity and thermal expansion.", "Along (ζ, 0, 0), ζ = 0: 0 (×3), 19, 45, 52, 53, 55, 57, 71, 79, 81, 84, 85, 92, 102, 112, 112, 122, 122, 123, 130, 132, 137, 137, 138, 139, 142, 144, 147, 169, 169, 170, 171, 185, 185, 188, 190, 191, 214, 343, 344, 354, 357, 363, 365, 369, 378; ζ = 1/2*: 16, 30, 42, 44, 47, 52, 53, 59, 61, 71, 77, 78, 89, 93, 96, 102, 104, 105, 118, 119, 123, 128, 129, 132, 135, 136, 139, 141, 144, 147, 171, 171, 173, 176, 185, 185, 186, 190, 192, 205, 343, 344, 354, 359, 363, 366, 366, 376; ζ = 1: 35, 39, 43, 49, 57, 57, 60, 64, 67, 72, 73, 82, 84, 96, 97, 99, 100, 103, 108, 116, 127, 127, 130, 131, 132, 133, 137, 140, 143, 145, 176, 176, 177, 179, 184, 185, 186, 187, 191, 194, 343, 344, 354, 359, 363, 363, 369, 372.", "Along (0, ζ, 0), ζ = 0: 0 (×3), 19, 45, 52, 52, 55, 57, 60, 81, 84, 85, 86, 93, 102, 112 (×2), 121, 122, 122, 131, 132, 137, 137, 138, 139, 142, 144, 148, 169, 169, 170, 171, 184, 185, 188, 190, 191, 212, 343, 344, 357, 360, 363, 365, 369, 375; ζ = 1/2*: 19, 23, 37, 42, 44, 50, 51, 59, 63, 65, 79, 80, 88, 91, 94, 100, 109, 115, 116, 122, 124, 125, 129, 131, 135, 136, 136, 142, 143, 146, 171, 173, 173, 175, 183, 186, 187, 189, 190, 205, 343, 344, 358, 359, 360, 364, 370, 373; ζ = 1: 35, 39, 43, 49, 57, 57, 60, 64, 67, 72, 73, 82, 84, 96, 97, 99, 100, 103, 108, 116, 127, 127, 130, 131, 132, 133, 137, 140, 143, 145, 176, 176, 177, 179, 184, 185, 186, 187, 191, 194, 343, 344, 354, 359, 363, 363, 369, 372.", "Along (0, 0, ζ), ζ = 0: 0 (×3), 19, 46, 52, 52, 55, 58, 60, 79, 84, 85, 85, 92, 102, 112, 113, 121, 122, 126, 130, 131, 137, 137, 137, 139, 142, 144, 147, 169, 169, 170, 171, 184, 185, 188, 190, 191, 213, 343, 345, 354, 360, 363, 365, 369, 377; ζ = 1/4*: 9, 17, 19, 39, 43, 51, 51, 55, 61, 64, 77, 84, 90, 90, 96, 101, 107, 108, 121 (×2), 122, 127, 133, 134, 138, 138, 139, 141, 145, 146, 169, 170, 172, 173, 184, 185, 187, 188, 193, 209, 343, 344, 355, 361, 361, 367, 368, 376; ζ = 1/2: 18 (×2), 31 (×2), 45 (×2), 58 (×2), 73 (×2), 76 (×2), 98 (×2), 98 (×2), 99 (×2), 117 (×2), 121 (×2), 135 (×2), 138 (×2), 139 (×2), 148 (×2), 169 (×2), 174 (×2), 185 (×2), 187 (×2), 200 (×2), 344 (×2), 357 (×2), 363 (×2), 372 (×2)."], "on_the_method": {"caveats": ["Stability: no mode is imaginary at the wavevectors that were calculated. Between them the interpolation dips to 4i cm⁻¹ in a few modes, which is probably its own error."]}}, "run_times": {"this_calculation": ["PBEsol single point, 31 runs (16 atoms): from 7 s (3×3×3 k-mesh) to 17 s (4×4×4 k-mesh) on 4 vCPUs (AMD EPYC), summing to 8.2 min.", "PBEsol single point, 91 runs (32 atoms, 32 k-points): 12 to 39 s each on 16 vCPUs, summing to 32 min.", "PBEsol relaxation (16 atoms, 3×3×3 k-mesh, 4 steps): 10 s on 4 vCPUs (AMD EPYC).", "PBEsol single point with band energies, 2 runs (16 atoms, 3×3×3 k-mesh): 7 s (bands at 4 k-points) and 15 s (bands at 33 k-points) on 4 vCPUs (AMD EPYC).", "PBEsol DFPT permittivity and Born charges with their ground state (16 atoms, 32 k-points, 32-point k-mesh for the density and further k-points of its own for the field's response): 13 s on 16 vCPUs (AMD EPYC).", "phonopy, phonon spectrum and thermal properties from given force constants (16 atoms): 3 s on 4 vCPUs (AMD EPYC).", "phonopy, phonon dispersion from given force constants (16 atoms): 2 s on 4 vCPUs (AMD EPYC).", "Together these used 9.2 vCPU-hours."]}}